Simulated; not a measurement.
{"formula": "Li2MnF5", "space_group": "C2/c", "property": "magnetic ground state among collinear orders", "method": {"name": "r²SCAN+U (U = 1.7 eV on Mn)", "program": "dft", "known_error": "On oxides and halides with a U in our tests, it told rightly whether a magnet has a net moment or is an antiferromagnet in 158 of 184, missed measured ordered moments by 0.3 μB on average, and gave an order to 10 of 11 that really have none. Its competing phases and elements may have used one too. Put on one zero, their energies agreed within 0.13 meV per atom in nine of ten, but about one magnetic run in fifty ended in another state."}, "notes": ["The moments are spins alone, and a site's is that within a sphere whose radius is about 0.4 of its atom's shortest bond.", "In our tests on five chlorides and bromides, the gap in r²SCAN with a U was up to 1.5 eV too narrow. We have tested no fluoride, whose gap may be several eV too narrow."], "caution": "Some of these results are doubtful; see the notes after them.", "structure": {"cell": {"a": 9.902, "b": 4.968, "c": 7.365, "beta": 112.19}, "sites": [["Li", "8f", 0.1334, 0.4908, 0.238], ["Mn", "4a", 0, 0, 0], ["F", "4e", 0, 0.7842, 0.25], ["F", "8f", 0.0852, 0.3123, 0.4531], ["F", "8f", 0.1804, 0.1485, 0.148]], "relaxed_in": "r²SCAN+U (U = 1.7 eV on Mn)", "starting_structure": "a measured one from the Crystallography Open Database"}, "values": {"magnetic_order": "antiferromagnetic", "kind_of_order_is_decided_in_this_method": true, "net_moment_μB_per_formula_unit": 0.0, "site_moments_μB": {"Mn": [3.29, -3.29]}, "list_of_orders": [{"order": "the ground state's order (spins opposed in all of the Mn–Mn pairs at 3.68 Å, all at 4.97 Å and half at 5.52 Å)", "energy_meV_per_magnetic_atom": -8.6}, {"order": "spins opposed in all of the Mn–Mn pairs at 3.68 Å, none at 4.97 Å and none at 5.52 Å", "energy_meV_per_magnetic_atom": -8.2}, {"order": "spins opposed in all of the Mn–Mn pairs at 3.68 Å, none at 4.97 Å and all at 5.52 Å", "energy_meV_per_magnetic_atom": -8.2}, {"order": "spins opposed in half of the Mn–Mn pairs at 3.68 Å, none at 4.97 Å and half at 5.52 Å", "energy_meV_per_magnetic_atom": -4.1}, {"order": "parallel spins", "energy_meV_per_magnetic_atom": 0}]}, "ground_state": {"method": "r²SCAN+U", "program": "dft", "energy_above_hull_meV_per_atom": 0}, "notes_on_the_results": {"notes": ["By their coarse meshes of k-points, the list's energies can be several meV off.", "Spins are opposed in all of the Mn–Mn pairs at 3.68 Å and in all at 4.97 Å.", "This is the lowest state found from ten collinear starts. The list's distances and energies, per Mn, are from rougher runs with fewer k-points, on the structure relaxed from parallel spins. With the full k-points, and relaxed only where that promised a gain, this state lies 8.6 meV per Mn below parallel spins. Relaxing this order promised next to no gain, so its structure is the one to which the parallel start relaxed. The list leaves out further states, from −4.0 up.", "The electrons with a U may settle in several states, and this is the lowest that a search found in this cell."]}}